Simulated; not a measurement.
{"formula": "CdNpO4", "space_group": "Cmmm", "property": "effective masses", "method": {"name": "r²SCAN without spin–orbit coupling or phonons, as the bare bands' conductivity masses, averaged over each edge's carriers at 300 K", "program": "The DFT code and BoltzTraP2 26.3.1"}, "notes": ["A carrier's mass is the harmonic mean over directions.", "The distance to the next band is the least at one k-point, among the states within 0.1 eV of the edge.", "The masses are averaged over magnetic domains.", "The moments are held in their order, which a real crystal may have lost at 300 K. Another order, even of nearly the same energy, can halve or double a heavy mass.", "Values are capped at 50 mₑ. A heavier mass is only rough, and the interpolation's noise can make it far too light.", "In reality an actinide's 5f bands are much changed by spin–orbit coupling and by correlation, which are left out, so the figures for any edge that is made of them are only a rough guide.", "The remaining notes are on the crystal's structure and ground state.", "A partly filled 5f shell has several states in r²SCAN, and a calculation can end in one that is up to 0.1 eV per atom above the lowest, with another gap and another ranking of the magnetic orders.", "The ground state's moments on neptunium are the spins alone, without the orbital moments that spin–orbit coupling brings. The real moments on neptunium, and their order, may be quite different, or they may vanish.", "r²SCAN puts the filled 5f levels of neptunium too high and the empty ones too low, so the real gap may be much wider than r²SCAN's, as it was by 1.5 to 2 eV in our tests of three dioxides.", "With spin–orbit coupling a gap in r²SCAN is usually too narrow, so it needn't be nearer the real one than the gap without.", "r²SCAN can choose the wrong magnetic order, or give one to a crystal that really has none."], "caution": "Some of these results are doubtful; see the notes after them.", "values": {"electron_mass_mₑ": 3.4, "electron_masses_by_direction_mₑ": {"along c": 1.6, "along a": 6.2, "along b": 9.7}, "electron_density_of_states_mass_mₑ": 4.3, "effective_density_of_conduction_states_at_300_K_per_cm3": 2.2e+20, "distance_to_the_next_conduction_band_of_its_spin_eV": 0.05, "hole_mass_mₑ": "over 50", "hole_masses_by_direction_mₑ": {"along b": 43, "along a": "over 50", "along c": "over 50"}, "hole_density_of_states_mass_mₑ": 24, "effective_density_of_valence_states_at_300_K_per_cm3": 2.9e+21, "distance_to_the_next_valence_band_of_its_spin_eV": 0.67}, "structure": {"cell": {"a": 6.839, "b": 7.054, "c": 3.493}, "sites": [["Cd", "2a", 0, 0, 0], ["Np", "2c", 0.5, 0, 0.5], ["O", "4h", 0.2192, 0, 0.5], ["O", "4i", 0, 0.3195, 0]], "relaxed_in": "r²SCAN", "starting_structure": "a calculated one, made by putting other elements into a structure from the Materials Project or the Crystallography Open Database and relaxing it with the learned potential PET-OMat"}, "ground_state": {"method": "r²SCAN", "program": "dft", "energy_above_hull_meV_per_atom": 0, "magnetic_order": "antiferromagnetic"}, "notes_on_the_results": {"notes": ["Holes: 43.3 mₑ along b, 56 along a and 56 along c, with a harmonic mean of 51. Their density-of-states mass, with all bands and valleys, is 23.7 mₑ. At the edge's own wavevector, the next band of its spin lies 0.72 eV lower. Among the states within 0.1 eV of the edge, that vertical distance falls to about 0.67 eV.", "The gap of these bands, 1.41 eV, is well under HSE06's, 3.26, so their edges may be other states than the real ones, or have other shapes.", "The magnetic cell is twice as large as the crystal's primitive cell. That folds the bands, so the next band can be the same one, brought from another wavevector."], "on_the_method": {"known_error": "We have no test on magnets or on bands as narrow as its electrons' and holes', whose masses depend strongly on the functional, and whose real carriers often hop as small polarons."}}, "run_times": {"this_property": ["r²SCAN single point with band energies, 6 runs (12 atoms, 324 k-points, spin-polarised): from 52 s (bands at 1 k-point) to 95 s (bands at 291 k-points) on 16 vCPUs (Intel Xeon), summing to 6.6 min.", "BoltzTraP2, band interpolation and Boltzmann transport (12 atoms, 8 bands, 513 irreducible k-points): 8 s on 4 vCPUs (AMD EPYC).", "Together these used 1.8 vCPU-hours."]}}